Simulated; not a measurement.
{"reaction": "As(NMe2)3 → AsH(NMe2)2 + MeN=CH2", "what": "β-Hydride elimination from NMe2 in tris(dimethylamino)arsine, in the gas", "ligands": {"NMe2": "dimethylamido"}, "about": "Each species is calculated as one uncharged molecule in vacuum, in its lowest form found, whatever its form in a real solid, liquid or vapour. Molecules are chosen to fill series, and some have never been made.", "series": ["β-Hydride elimination from NMe2 in M(NMe2)3, in the gas", "β-Hydride elimination from X in AsX3, in the gas"], "method": {"program": "The DFT code, in Gaussian basis sets, with all electrons and scalar relativity (X2C).", "structures": "Shapes, conformers and spins were searched with the learned potential OrbMol-v2. The lowest few of each spin were then relaxed in PBE0-D3(BJ), which also gave the harmonic vibrations. That used x2c-TZVPPall on C and H, and the energies' basis on other atoms.", "energies": "Single points on those structures, each with a search for lower electronic states, in x2c-TZVPPall (quadruple zeta from K on) with added diffuse functions, and with no counterpoise correction. Open shells are unrestricted, and so is a singlet where that lowers it. Each species has the spin that is lowest in ωB97M-V, which is the main method. ωB97M(2) is a double hybrid.", "CCSD(T)": "On restricted Hartree–Fock orbitals, in x2c-TZVPPall, plus MP2's change on going to x2c-QZVPPall with added diffuse functions. Hf to Hg instead have cc-pwCVTZ-PP and cc-pwCVQZ-PP, with core potentials. The valence is correlated, with any shells just under it, and the rest is frozen. It isn't extrapolated to a complete basis.", "thermal_terms": "An ideal gas at 1 bar, of rigid rotors with PBE0-D3(BJ)'s unscaled harmonic vibrations. The entropy of modes under about 100 cm⁻¹ is damped by Grimme's formula. Only one conformer counts, so entropies and free energies of floppy molecules are rough. All the methods share these terms, and the spin–orbit shift.", "charges_and_bond_orders": "Intrinsic charges and spin populations come from the DFT code's own form of intrinsic atomic orbitals, and bond orders are Wiberg–Mayer indices in similar orbitals.", "spin_orbit_coupling": "Only degenerate radicals' first-order lowering is counted, from their PBE0 orbitals, or for a free atom from the DFT code's built-in PBE atom."}, "check_against_measurements": "This kind of step is unchecked, as the check had no such case. On 16 measured enthalpies of reductive elimination (of H2, CH4, SiH4 or a halogen, mostly from groups 13 and 14), ωB97M-V is off by a mean of 11 kJ/mol (3.7%), and passes the marks that were set beforehand.", "check_of_the_search": "Of 139 random reactions that were searched again, with 2.5 times the effort and other random starts, 0 of 263 species and 2 of 32 saddles came out over 4 kJ/mol lower. The largest fall in a barrier was 41 kJ/mol (13%). The reaction enthalpies moved by a mean of 0.1 kJ/mol (0.04%). That leaves out 1 whose repeat hadn't ended.", "products_less_reactants": {"enthalpy_at_298_K_kJ_per_mol": {"ωB97M-V": 101.5, "PBE0-D3(BJ)": 108.8, "r²SCAN-D4": 103.4, "ωB97M(2)": 103.6, "CCSD(T)": 98.4}, "agreement": "The 5 values agree on its sign. They span 10 kJ/mol, or 10% of ωB97M-V's.", "its_parts_kJ_per_mol": {"ωB97M-V electronic energy": 116.4, "spin–orbit shift": 0.0, "PBE0-D3(BJ) zero-point energy": -15.9, "heating to 298 K": 1.0}, "PBE0-D3(BJ)_entropy_at_298_K_J_per_mol_K": 181, "ωB97M-V_Gibbs_energy_at_1_bar_kJ_per_mol": {"298 K": 48, "500 K": 10, "700 K": -26}, "D3(BJ)_dispersion's_part_of_PBE0's_value_kJ_per_mol": 19.0}, "species": [{"species": "As(NMe2)3", "name": "tris(dimethylamino)arsine", "formula": "C6H18AsN3", "spin": "singlet", "starts_relaxed": {"by the learned potential": 32, "by DFT, until clearly higher": 1}, "in_PBE0-D3(BJ)": {"bonds_to_the_centre": [{"ligand": "NMe2", "count": 1, "distances_Å": {"As–N": 1.865}, "bond_order": 0.84, "relaxed_force_constant_N_per_m": 282, "ligand's_intrinsic_charge_e": -0.3}, {"ligand": "NMe2", "count": 2, "distances_Å": {"As–N": 1.843}, "bond_order": 0.88, "relaxed_force_constant_N_per_m": 266, "ligand's_intrinsic_charge_e": -0.3}], "angles_degrees": {"N–As–N": [95, 109]}, "centre's_charge_e": {"intrinsic": 0.9, "Bader": 1.49}, "dipole_moment_D": 0.53, "highest_filled_level_eV": -5.78, "orbital_gap_eV": 5.54, "zero_point_energy_kJ_per_mol": 648.7, "entropy_at_298_K_J_per_mol_K": 493, "strongest_harmonic_infrared_bands_[cm⁻¹,km/mol]": [[972, 312], [2960, 300], [2967, 131], [2978, 168], [3025, 219]], "atoms_Å": "As 0.000 0.000 0.000; C -2.446 -0.604 1.182; N -1.620 0.512 0.770; C -1.475 1.476 1.841; H -2.518 -1.338 0.381; H -3.454 -0.242 1.410; H -2.067 -1.113 2.083; H -1.063 1.039 2.764; H -2.457 1.893 2.086; H -0.824 2.292 1.529; C -1.854 -0.380 -2.189; N -0.779 -0.917 -1.396; C 0.095 -1.799 -2.125; H -1.495 0.174 -3.069; H -2.463 0.291 -1.584; H -2.498 -1.191 -2.551; H -0.456 -2.679 -2.479; H 0.550 -1.321 -3.006; H 0.902 -2.150 -1.479; C 1.814 1.885 -0.958; N 0.440 1.697 -0.569; C -0.482 2.562 -1.258; H 1.979 1.740 -2.036; H 2.147 2.900 -0.710; H 2.458 1.184 -0.422; H -1.501 2.355 -0.931; H -0.435 2.446 -2.350; H -0.257 3.611 -1.029"}}, {"species": "AsH(NMe2)2", "name": "bis(dimethylamino)arsine", "formula": "C4H13AsN2", "spin": "singlet", "starts_relaxed": {"by the learned potential": 32, "by DFT, until clearly higher": 1}, "in_PBE0-D3(BJ)": {"bonds_to_the_centre": [{"ligand": "H", "count": 1, "distances_Å": {"As–H": 1.522}, "bond_order": 0.94, "relaxed_force_constant_N_per_m": 275, "ligand's_intrinsic_charge_e": -0.06}, {"ligand": "NMe2", "count": 2, "distances_Å": {"As–N": 1.847}, "bond_order": 0.89, "relaxed_force_constant_N_per_m": 279, "ligand's_intrinsic_charge_e": -0.3}], "angles_degrees": {"H–As–N": [93], "N–As–N": [110]}, "centre's_charge_e": {"intrinsic": 0.65, "Bader": 1.3}, "dipole_moment_D": 1.26, "highest_filled_level_eV": -5.86, "orbital_gap_eV": 5.52, "zero_point_energy_kJ_per_mol": 453.6, "entropy_at_298_K_J_per_mol_K": 413, "strongest_harmonic_infrared_bands_[cm⁻¹,km/mol]": [[1250, 108], [2172, 119], [2966, 135], [2977, 178], [3030, 213]], "atoms_Å": "As 0.000 0.000 0.000; H 0.131 1.499 0.233; C -0.246 -0.999 -2.604; N -0.028 0.202 -1.835; C 0.802 1.164 -2.514; H -0.750 -0.757 -3.546; H 0.686 -1.528 -2.856; H -0.887 -1.690 -2.052; H 0.344 1.442 -3.470; H 0.902 2.069 -1.914; H 1.813 0.786 -2.732; C 2.821 0.556 0.254; N 1.727 -0.327 0.568; C 2.117 -1.715 0.626; H 3.276 0.351 -0.726; H 3.611 0.454 1.008; H 2.484 1.593 0.260; H 1.254 -2.339 0.870; H 2.870 -1.864 1.409; H 2.547 -2.084 -0.318"}}, {"species": "MeN=CH2", "name": "N-methylmethanimine", "formula": "C2H5N", "smiles": "C=NC", "spin": "singlet"}], "run_times": ["search over shapes, conformers and spins, with the learned potential OrbMol-v2, 3 runs (8 to 28 atoms): 23 to 231 s each on 4 vCPUs (AMD EPYC).", "PBE0-D3(BJ) relaxations and vibrations, in the DFT code (28 atoms): 178 s on 16 vCPUs (AMD EPYC).", "single points in four functionals, with PBE0's charges and bond orders, in the DFT code, 2 runs (28 atoms): 124 to 215 s each on 16 vCPUs (AMD EPYC).", "PBE0-D3(BJ) relaxations and vibrations, in the DFT code (20 atoms): 179 s on 8 vCPUs (AMD EPYC).", "single points in four functionals, with PBE0's charges and bond orders, in the DFT code (20 atoms): 123 s on 8 vCPUs (AMD EPYC).", "PBE0-D3(BJ) relaxations and vibrations, in the DFT code (8 atoms): 34 s on 4 vCPUs (AMD EPYC).", "single points in four functionals, with PBE0's charges and bond orders, in the DFT code (8 atoms): 23 s on 4 vCPUs (AMD EPYC).", "CCSD(T) in a triple-zeta basis, and MP2 in a quadruple-zeta one, in the DFT code, 2 runs (28 atoms): 34 to 44 s each on one H200.", "CCSD(T) in a triple-zeta basis, and MP2 in a quadruple-zeta one, in the DFT code (20 atoms): 372 s on 16 vCPUs (AMD EPYC).", "CCSD(T) in a triple-zeta basis, and MP2 in a quadruple-zeta one, in the DFT code (8 atoms): 6 s on 8 vCPUs (AMD EPYC).", "search for the saddle point, with the learned potential OrbMol-v2 (28 atoms): 1,020 s on 4 vCPUs (AMD EPYC).", "PBE0-D3(BJ) saddle search and vibrations, in the DFT code (28 atoms): 158 s on 16 vCPUs (AMD EPYC)."]}